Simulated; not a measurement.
{"fragment": "CH3NCH2", "formula": "C2H5N", "face": "TaSi₂(10-12)", "about": "Part of a network of reactions for the thermal atomic layer deposition of TaSi2 on itself. The slab was cut from the crystal at rev-vdW-DF2's lattice (a = 4.800, c = 6.586 Å), and is 7.6 Å thick, with its lowest 52% of atoms held and Si outermost. In rev-vdW-DF2 it had the lowest surface energy of 24 endings of 6 low-index faces that aren't polar, each in its smallest cell, at chemical potentials midway between those of the film's equilibria with its two neighbouring solids. In rev-vdW-DF2's tests of this slab with Cl, CO and an adatom, a finer k-mesh than the energies' moved an energy of adsorption by up to 0.009 eV (0.6%), a wider cell (where the site was the same) by 0.01 eV (0.7%), and more held layers by 0.06 eV (3.8%), where the percentages are of those energies' mean size.", "method": "Plane-wave PAW DFT. rev-vdW-DF2 made the structures and vibrations, from starts that learned potentials proposed, and r²SCAN+rVV10, optB88-vdW and RPBE are single points on those structures. optB88-vdW is close kin to rev-vdW-DF2, so their agreement shows little, and RPBE has no dispersion, so it binds large fragments too weakly. A star marks what is adsorbed. Each fragment is alone in its cell on a clean face, where a film that grows is crowded and rough. Energies are electronic, with no zero-point energy unless they say so. The slab is Ta27Si60, with its lowest 45 atoms held, in a cell of 1.53 nm² by 25 Å, with a dipole correction. Its k-mesh is 2×2 shifted for structures and 3×3 shifted for energies, which are extrapolated from a Gaussian smearing of 0.2 eV. Each energy had a search for lower electronic states. rev-vdW-DF2's also tested for a magnet, and the other methods have spin only where it found one. Free molecules and solids were relaxed in rev-vdW-DF2 too, in cells and meshes of their own, and each method has one cutoff for them and the slab. Atoms count as bonded within 1.22 times the sum of their covalent radii plus 0.1 Å, and hollows of different stacking aren't told apart. Wavenumbers are with the slab held still, so by the reduced mass the stretch of a bond to one of its atoms is too low, by up to about half where that atom is much the lighter.", "search": "The learned potential PET-MAD relaxed 112 starts, which were made by docking it at random sites. It then tried 64 changes to the lowest. Another learned potential relaxed 144 more starts. DFT relaxed 3 of the proposed structures.", "known_errors": ["Against 9 binding energies of H, O and small molecules on Ru, Rh and Ir, derived from measurements, the mean absolute error was 0.33 eV (29% of the mean size) in rev-vdW-DF2, 0.49 (43%) in r²SCAN+rVV10, 0.33 (29%) in optB88-vdW and 0.29 (25%) in RPBE. In rev-vdW-DF2, all of them were too strong. RPBE's error is mostly that of NH₃ and two alkanes, which it binds too weakly or not at all. In rev-vdW-DF2, 7 differences between them of over 0.2 eV (0.61 on average) were 25% off, and 100% had the right sign. So rev-vdW-DF2 missed our pass mark (0.2 eV and 25%, with differences under 50% off and 85% right in sign). Trends between faces are barely tested. No measured case had a halogen, a precursor or a large ligand, or was on Mo or a compound.", "A random 75 early fragments were searched again, about three times as hard and from another seed. In rev-vdW-DF2 that found a state over 0.1 eV lower (3% of a mean formation energy) in 6 of them, by at most 0.8 eV. The larger ones among them had had about 50 to 65 starts on PET-MAD, where later ones have 112."], "adsorption_energy_eV": {"reaction": "CH3NCH2(g) → CH3NCH2*", "rev-vdW-DF2": -1.94, "r²SCAN+rVV10": -2.09, "optB88-vdW": -1.94, "RPBE": -0.95, "range": "1.14 eV, 66% of their mean size (0.15 eV without RPBE)", "signs": "agree"}, "formation_energy_eV": {"reaction": "2 CH4(g) + NH3(g) → CH3NCH2* + 3 H2(g)", "rev-vdW-DF2": 1.17, "r²SCAN+rVV10": 1.4, "optB88-vdW": 1.11, "RPBE": 2.37, "range": "1.26 eV, 83% of their mean size (0.29 eV without RPBE)", "signs": "agree"}, "desorption": {"about": "Whole, by detailed balance with an ideal gas, assuming that every collision sticks with no barrier, on 15 sites a nm². It may react sooner. The adsorbate's atoms vibrate harmonically on a rigid slab, with imaginary modes and those under 50 cm⁻¹ raised to that, which understates the entropy of what is loosely bound.", "°C": [200, 300, 400], "rev-vdW-DF2_zero_point_change_on_adsorbing_eV": 0.07, "free_energy_of_adsorption_at_10_Pa_eV": {"rev-vdW-DF2": [-0.52, -0.24, 0.04], "r²SCAN+rVV10": [-0.67, -0.39, -0.11], "optB88-vdW": [-0.52, -0.24, 0.04], "RPBE": [0.47, 0.75, 1.03]}, "log10_rate_constant_per_s": {"rev-vdW-DF2": [-1.5, 2.0, 4.3], "r²SCAN+rVV10": [-3.1, 0.6, 3.2], "optB88-vdW": [-1.5, 2.0, 4.3], "RPBE": [9.1, 10.7, 11.8], "range": [12.2, 10.1, 8.6], "range_without_RPBE": [1.6, 1.4, 1.1]}}, "in_rev-vdW-DF2": {"bonded": "C to 1 Si; N to 1 Si and 1 Ta", "bonds_to_the_slab_Å": {"C1–Si(s)": [1.91], "N4–Si(s)": [1.93], "N4–Ta(s)": [2.27]}, "own_bonds_Å": {"C1–H2": 1.11, "C1–H3": 1.11, "C1–N4": 1.48, "N4–C5": 1.48, "C5–H6": 1.1, "C5–H7": 1.1, "C5–H8": 1.1}, "bader_charge_e": -1.32, "bader_charges_e": {"C1": -0.36, "H2": 0.02, "H3": 0.02, "N4": -1.34, "C5": 0.3, "H6": 0.02, "H7": 0.01, "H8": 0.01}, "work_function_eV": {"clean": 4.94, "with_it": 4.53}, "d_band_centre_of_the_bonded_atoms_when_clean_eV": 0.61, "largest_move_of_a_slab_atom_Å": 0.22, "wavenumbers_cm-1": "142 173 208 255 315 367 403 626 706 900 1046 1092 1118 1162 1208 1383 1399 1428 1433 2877 2899 2929 2966 3002", "poses_and_their_eV_above_it_on_the_structures_mesh": [["C to 1 Si; N to 1 Si and 1 Ta", 0.0], ["C to 1 Si; N to 1 Si and 1 Ta", 0.14], ["C to 1 Si and 1 Ta; N to 1 Si and 1 Ta", 0.33]], "structure_Å": "C1 0.00 0.00 1.25; H2 0.74 0.30 2.02; H3 -1.01 0.24 1.64; N4 0.07 -1.45 0.95; C5 -0.40 -2.23 2.11; H6 -0.30 -3.31 1.91; H7 0.20 -1.98 3.01; H8 -1.46 -2.01 2.30; Si(s) 0.29 0.93 -0.39; Ta(s) -0.66 -1.77 -1.17; Si(s) 1.64 -2.20 0.12"}, "run_times": ["a search for a fragment's poses with the learned potential PET-MAD (95 atoms): 566 s on 16 vCPUs (AMD EPYC).", "relaxations with a learned potential, and not DFT (95 atoms): 28 s on one shared H100.", "rev-vdW-DF2 relaxation of a slab, 4 runs (87 to 95 atoms): 36 to 437 s each on 16 vCPUs (AMD EPYC, Intel Xeon).", "rev-vdW-DF2 single point on a slab, with a search for lower electronic states, 3 runs (87 to 95 atoms): 24 to 337 s each on 16 vCPUs (AMD EPYC).", "r²SCAN+rVV10 single point on a slab, with a search for lower electronic states, 2 runs (87 to 95 atoms): 135 to 179 s each on 16 vCPUs (AMD EPYC).", "optB88-vdW single point on a slab, with a search for lower electronic states, 2 runs (87 to 95 atoms): 43 to 89 s each on 16 vCPUs (AMD EPYC).", "RPBE single point on a slab, with a search for lower electronic states, 2 runs (87 to 95 atoms): 48 to 67 s each on 16 vCPUs (AMD EPYC).", "rev-vdW-DF2 force constants of an adsorbate by finite differences in the DFT code, 2 runs (95 atoms): 430 to 551 s each on 16 vCPUs (AMD EPYC)."]}